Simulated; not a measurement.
{"material": "amorphous InGaZnO₄", "defect": "Ga vacancy", "method": "These results are calculated by density functional theory, in the hybrid HSE06 unless a key names another functional. The film is modelled by 6 periodic cells, with no surface, which were chosen from 8 for a low energy and a wide gap. First the learned potential PET-MAD-S 1.6 quenched them from the melt at about 60 K/ps, with springs to keep hot anions from pairing. r²SCAN then aged each by keeping whichever of over 100 local disturbances lowered it, and r²SCAN+rVV10 relaxed it to zero stress. Plain r²SCAN then relaxed its atoms once more. Each site is a random Ga atom of a cell. The film only relaxes about the defect, and isn't melted or annealed with it. The search can move the defect by a bond or more, and to another place at each charge. Our plane-wave PAW DFT code relaxed each charge at fixed volume and spin, first in r²SCAN (500 eV) from distorted starts and from the neighbouring charges' structures, and then in HSE06 (450 eV) from the best of those, at the k-point (¼, ¼, ¼), with Γ too for the band edges. Spin–orbit coupling and zero-point motion are left out. Charged cells have Kumagai and Oba's correction, and vertical levels that of Gake et al., both in our own code, with the film's dielectric constants from perturbation theory in r²SCAN, at Γ in one to three of its cells.", "known_error": "In our tests, mostly on vacancies, H and main-group guests in oxides and nitrides, a site's thermodynamic level in HSE06 moved by 0.05 eV in VASP at the same structures (root mean square), by 0.2 in a cell four times as large, and by 0.2 with 60% more starts, which moved a mean of six sites by 0.1. Most hardly moved, and a few by 1 eV or more. Those starts moved HSE06's vertical levels by 0.4 eV, and formation energies in both HSE06 and r²SCAN by 0.2, apart from two sites in Si₃N₄. Where we compared them, HSE06's gaps of such cells lay from about 1.5 eV under measured ones (SiO₂ and AlN) to about 1 over (Nb₂O₅), so whether a level near an edge is in a real film's gap isn't settled.", "check_against_measurements": "In HSE06, eleven vertical levels in amorphous oxides were 0.9 eV from measured absorption, photoemission and detrapping energies (root mean square), which misses our bar of 0.6, though an absorption also has the attraction that these leave out. The error in a change was 1.2 eV, against 2.1 for predicting none. HSE06's thermodynamic levels in two silicate glasses failed against redox potentials in melts: under 80% of pairs were in order, and changes were worse than predicting none. A melt compensates each charge and these cells don't, and the errors follow the defect's charge, by about 1 eV for each unit.", "definitions": "A level is the Fermi level at which two relaxed charges are equal in energy, whatever barrier lies between them. A vertical level keeps the atoms of its first charge, and has no attraction between electron and hole. Each method's edges are its own highest filled and lowest empty levels of the same cell with nothing added. They can be tail states, and they and the film's own traps can lie on the miscoordinated atoms that a fast quench leaves. U is the level at which a charge gains an electron less that at which it loses one. It is given only at sites where every carrier is on or beside the defect, so its mean needn't be the difference of the mean levels. A carrier counts as spread if under about half of it lies in a sphere of 15 atoms' volume. So small a cell can't hold a shallow, hydrogen-like state. A state with no unpaired electron is spin-restricted. Each method has its own state of each charge, which is the lowest that it found, except that one with a spread carrier has to be 0.7 eV lower to count, and one with a carrier trapped elsewhere 0.5 eV. Charges that weren't tried can be lower, as the film itself can trap further carriers. A bond is any contact within 0.45 Å of the covalent radii's sum that no third atom bridges at over 80°. Formation energies have the Fermi level at the method's own valence edge, and exchange atoms with α-Ga. They leave out what the glass itself gained, where undoing the defect shows a gain. An atom's spin or share is that in its Voronoi cell.", "charges_tried": ["−1", "−2", "−3"], "site": "6 of 6", "place_angstrom": [1.98, 8.16, 0.97], "bonds_of_the_Ga_that_was_there_in_r2scan": "O at 1.80, O at 1.81, O at 1.83, O at 1.89 Å", "the_host_cells_atoms_by_number_of_bonds_in_r2scan": {"Ga": {"4": 10, "5": 4, "6": 1}, "In": {"5": 8, "6": 7}, "O": {"3": 29, "4": 31}, "Zn": {"3": 1, "4": 10, "5": 4}}, "structure_before_relaxing_made_from_the_r2scan_host": {"lattice_angstrom": [[10.852, 0.009, 0.116], [0.005, 11.096, 0.023], [0.115, 0.02, 10.898]], "positions_angstrom": {"Ga1": [5.51, 4.21, 3.62], "Ga2": [10.78, 1.68, 2.45], "Ga3": [3.16, 4.22, 8.77], "Ga4": [2.85, 0.72, 4.8], "Ga5": [7.01, 8.14, 6.9], "Ga6": [9.15, 3.21, 10.74], "Ga7": [-0.01, 5.17, 2.72], "Ga8": [3.76, 7.09, 9.47], "Ga9": [5.55, 5.18, 7.57], "Ga10": [4.86, 7.73, 2.02], "Ga11": [4.9, 6.99, 5.09], "Ga12": [1.64, 10.48, 9.37], "Ga13": [3.97, 1.52, 7.95], "Ga14": [0.06, 2.41, 5.04], "In15": [0.74, 5.44, 10.12], "In16": [9.33, 0.13, 10.84], "In17": [3.83, 9.48, 6.91], "In18": [6.89, 8.58, 10.39], "In19": [1.81, 6.89, 6.87], "In20": [9.7, 8.4, 8.48], "In21": [9.42, 7.43, 0.89], "In22": [0.25, 2.29, 8.01], "In23": [10.63, 9.72, 3.07], "In24": [7.03, 9.74, 2.78], "In25": [8.84, 0.07, 5.67], "In26": [7.78, 1.88, 2.81], "In27": [2.65, 11.22, 1.82], "In28": [6.36, 1.34, 10.68], "In29": [6.59, 5.05, 0.94], "O30": [7.24, 0.03, 4.24], "O31": [2.4, 2.44, 8.46], "O32": [6.36, 2.83, 1.26], "O33": [9.89, 6.07, 4.13], "O34": [5.69, 9.21, 1.35], "O35": [6.45, 10.56, 9.72], "O36": [4.61, 5.48, 9.2], "O37": [4.25, 0.77, 0.54], "O38": [7.52, 0.29, 1.38], "O39": [4.84, 8.38, 10.06], "O40": [3.23, 7.75, 5.34], "O41": [2.32, 6.85, 10.66], "O42": [8.4, 1.73, 9.76], "O43": [2.53, 4.11, 10.57], "O44": [-0.14, 0.96, 6.41], "O45": [4.26, 1.05, 6.19], "O46": [8.71, 8.5, 2.8], "O47": [10.74, 3.49, 9.83], "O48": [7.59, 7.55, 8.59], "O49": [2.96, 8.03, 8.11], "O50": [9.97, 6.67, 9.68], "O51": [7.92, 4.44, 10.33], "O52": [2.38, 10.36, 5.8], "O53": [7.41, 1.24, 6.77], "O54": [4.79, 6.08, 1.21], "O55": [9.07, 9.21, 10.45], "O56": [1.63, 5.49, 5.31], "O57": [1.62, 2.02, 1.53], "O58": [10.26, 9.62, 5.09], "O59": [10.41, 0.04, 1.59], "O60": [4.02, 0.57, 3.37], "O61": [1.85, 5.41, 2.53], "O62": [0.33, 8.14, 1.71], "O63": [2.05, 2.44, 4.96], "O64": [2.31, 9.88, 11.06], "O65": [9.35, 2.55, 1.52], "O66": [4.03, 3.65, 2.54], "O67": [5.84, 9.59, 6.77], "O68": [3.09, 8.12, 2.42], "O69": [3.36, 10.88, 8.65], "O70": [6.24, 2.58, 4.07], "O71": [5.53, 6.85, 6.8], "O72": [7.85, 7.39, 5.49], "O73": [10.42, 3.55, 6.54], "O74": [10.58, 7.14, 6.85], "O75": [5.79, 7.75, 3.66], "O76": [4.19, 3.95, 7.16], "O77": [1.3, 11.23, 3.43], "O78": [8.48, 9.68, 7.24], "O79": [10.24, 5.44, 1.14], "O80": [9.61, 1.44, 4.08], "O81": [7.25, 4.56, 7.67], "O82": [7.41, 6.98, 0.69], "O83": [0.5, 0.83, 9.68], "O84": [4.46, 5.23, 4.71], "O85": [0.61, 9.52, 8.22], "O86": [7.01, 5.08, 3.0], "O87": [1.76, 5.32, 8.25], "O88": [5.48, 2.07, 8.86], "O89": [0.21, 3.41, 3.37], "Zn90": [6.93, 10.81, 7.91], "Zn91": [4.45, 10.25, 10.31], "Zn92": [3.23, 5.01, 1.14], "Zn93": [7.74, 6.73, 3.68], "Zn94": [10.51, 5.32, 5.87], "Zn95": [1.59, 2.38, 10.54], "Zn96": [7.19, 2.69, 8.01], "Zn97": [9.67, 7.8, 5.23], "Zn98": [2.2, 3.36, 3.05], "Zn99": [2.99, 4.13, 5.66], "Zn100": [5.96, 1.13, 5.34], "Zn101": [0.63, 10.22, 6.4], "Zn102": [4.82, 1.91, 2.2], "Zn103": [8.26, 5.74, 8.96], "Zn104": [2.43, 6.71, 3.83]}}, "gap_in_hse06_ev": 2.77, "gap_in_r2scan_ev": 1.54, "levels": [{"charges": "−1/−2", "above_valence_edge_in_hse06_ev": 1.94, "below_conduction_edge_in_hse06_ev": 0.83, "above_valence_edge_in_r2scan_ev": 0.83}, {"charges": "−2/−3", "above_valence_edge_in_hse06_ev": 1.36, "below_conduction_edge_in_hse06_ev": 1.41, "above_valence_edge_in_r2scan_ev": 0.52}, {"charges": "−1/−3", "above_valence_edge_in_hse06_ev": 1.65, "below_conduction_edge_in_hse06_ev": 1.12, "above_valence_edge_in_r2scan_ev": 0.67}], "vertical_levels": [{"from_charge": "−2", "to_charge": "−3", "above_valence_edge_in_hse06_ev": 3.05, "below_conduction_edge_in_hse06_ev": -0.28, "notes_on_hse06": ["Here it lies within the conduction band."]}], "u_by_charge_in_hse06_ev": {"−2": -0.59}, "states_in_hse06": [{"charge": "−1", "unpaired_electrons": 0, "carriers": "on or beside the defect", "lowest_of_the_charges_tried_at_fermi_levels": "below 1.65 eV", "formation_energy_in_r2scan_ev": 8.27, "correction_included_in_hse06_ev": 0.27, "new_bonds_between_anions": ["O62–O68 at 1.46 Å"], "other_minima": [{"uncorrected_energy_over_this_in_hse06_ev": 1.08, "unpaired_electrons": 2, "carriers": "some trapped elsewhere in the film"}, {"uncorrected_energy_over_this_in_hse06_ev": 2.03, "unpaired_electrons": 0, "carriers": "some trapped elsewhere in the film"}], "unpaired_electrons_tried_in_either_method": [0, 2], "starts": {"HSE06": 3, "r²SCAN": 26}, "largest_force_ev_per_angstrom": 0.04, "relaxed_positions_of_atoms_that_moved_over_0.15_angstrom": {"Ga1": [5.48, 4.05, 3.66], "Ga8": [3.65, 7.19, 9.79], "Ga10": [4.74, 7.96, 1.85], "In18": [6.87, 8.72, 10.51], "In19": [1.83, 6.96, 7.07], "In23": [10.99, 9.65, 3.08], "In24": [7.21, 9.1, 3.32], "In26": [7.78, 1.68, 2.7], "In29": [6.44, 5.05, 0.98], "O30": [7.32, -0.15, 4.18], "O33": [9.87, 5.93, 4.31], "O34": [6.11, 9.18, 1.6], "O35": [6.28, 10.48, 9.59], "O36": [4.58, 5.63, 9.25], "O38": [7.56, 0.33, 1.13], "O39": [4.73, 8.39, 10.64], "O40": [3.22, 7.68, 5.49], "O41": [2.24, 6.77, 10.85], "O46": [9.23, 8.41, 2.65], "O49": [3.14, 8.04, 8.23], "O51": [7.96, 4.49, 10.49], "O54": [4.71, 6.16, 1.4], "O56": [1.64, 5.53, 5.5], "O59": [10.49, -0.1, 1.61], "O61": [1.84, 5.36, 2.74], "O62": [1.83, 8.28, 2.74], "O64": [2.31, 10.11, 10.93], "O65": [9.41, 2.41, 1.45], "O68": [3.11, 8.93, 2.48], "O69": [3.32, 10.92, 8.5], "O70": [6.37, 2.48, 4.03], "O71": [5.75, 6.76, 6.64], "O72": [7.83, 7.76, 5.12], "O75": [5.52, 7.75, 3.65], "O76": [4.16, 4.01, 7.3], "O77": [1.31, 11.38, 3.46], "O79": [10.3, 5.6, 1.28], "O82": [7.36, 6.92, 0.48], "O84": [4.53, 5.07, 4.83], "Zn91": [4.26, 10.28, 10.23], "Zn92": [3.01, 5.33, 1.15], "Zn93": [7.93, 6.14, 4.06], "Zn94": [10.6, 5.29, 6.12], "Zn102": [4.77, 1.93, 2.05], "Zn103": [8.14, 5.82, 9.14], "Zn104": [2.2, 6.77, 4.02]}}, {"charge": "−2", "unpaired_electrons": 1, "carriers": "on or beside the defect", "formation_energy_in_r2scan_ev": 9.11, "correction_included_in_hse06_ev": 0.8, "atoms_with_most_spin": [{"atom": "O41", "spin": 0.87, "from_where_the_vacancy_was_made_angstrom": 1.8, "bonds": "Ga at 1.92, In at 2.24 Å"}], "other_minima": [{"uncorrected_energy_over_this_in_hse06_ev": 0.11, "unpaired_electrons": 1, "carriers": "some trapped elsewhere in the film"}, {"uncorrected_energy_over_this_in_hse06_ev": 0.15, "unpaired_electrons": 1}, {"uncorrected_energy_over_this_in_hse06_ev": 0.17, "unpaired_electrons": 1, "carriers": "some trapped elsewhere in the film"}], "unpaired_electrons_tried_in_either_method": [1], "starts": {"HSE06": 4, "r²SCAN": 18}, "largest_force_ev_per_angstrom": 0.024, "relaxed_positions_of_atoms_that_moved_over_0.15_angstrom": {"Ga1": [5.63, 4.17, 3.8], "Ga2": [11.04, 1.62, 2.44], "Ga3": [3.42, 4.34, 9.03], "Ga6": [9.28, 3.37, 10.92], "Ga7": [-0.03, 5.01, 2.74], "Ga8": [3.84, 7.24, 9.34], "Ga9": [5.49, 5.26, 7.19], "Ga10": [4.69, 7.91, 2.0], "Ga11": [4.69, 6.99, 5.02], "Ga12": [1.5, 10.47, 9.33], "Ga14": [0.03, 2.22, 5.17], "In16": [9.17, 0.06, 10.8], "In17": [3.89, 9.58, 7.07], "In19": [1.86, 6.71, 6.66], "In22": [-0.58, 2.03, 8.19], "In25": [8.84, -0.08, 5.7], "In26": [7.95, 1.85, 2.97], "In27": [2.64, 10.83, 1.85], "In28": [6.25, 1.32, 10.82], "In29": [6.42, 5.1, 0.9], "O31": [2.53, 2.52, 8.63], "O32": [5.79, 3.03, 1.07], "O33": [9.87, 5.83, 4.2], "O34": [5.77, 9.17, 1.23], "O35": [7.14, 10.67, 9.9], "O36": [4.76, 5.67, 9.1], "O38": [7.4, 0.49, 1.48], "O39": [4.96, 8.63, 9.65], "O40": [2.9, 7.35, 4.93], "O42": [8.64, 1.89, 9.73], "O43": [2.62, 4.29, 10.73], "O44": [-0.24, 0.78, 6.52], "O46": [8.53, 8.48, 2.73], "O49": [2.94, 7.95, 7.9], "O52": [2.52, 10.21, 5.68], "O54": [4.66, 6.25, 1.23], "O55": [9.27, 9.08, 10.51], "O56": [1.58, 4.9, 5.61], "O57": [1.73, 1.76, 1.28], "O59": [10.11, 0.12, 1.66], "O60": [3.91, 0.7, 3.32], "O61": [1.77, 5.54, 2.71], "O62": [0.28, 7.96, 2.11], "O63": [1.92, 2.2, 5.35], "O64": [2.23, 9.91, 10.88], "O65": [9.4, 2.69, 1.69], "O66": [3.94, 3.83, 3.01], "O67": [5.89, 9.76, 6.88], "O68": [3.15, 8.79, 2.36], "O70": [6.46, 2.6, 4.15], "O71": [5.36, 7.13, 6.76], "O73": [10.25, 3.36, 6.66], "O74": [10.62, 6.98, 6.79], "O75": [5.61, 7.82, 3.65], "O76": [4.26, 3.8, 7.39], "O77": [1.17, 11.25, 3.35], "O80": [9.6, 1.37, 4.21], "O82": [7.48, 6.89, 0.5], "O83": [0.28, 0.73, 9.61], "O84": [5.11, 5.18, 5.23], "O87": [1.95, 5.27, 8.27], "O88": [5.63, 1.77, 8.85], "O89": [0.42, 3.26, 3.44], "Zn90": [7.0, 10.92, 8.03], "Zn91": [4.13, 10.19, 10.34], "Zn92": [3.18, 5.04, 1.47], "Zn93": [7.48, 6.86, 3.65], "Zn94": [10.4, 5.12, 5.95], "Zn96": [7.07, 2.79, 7.98], "Zn97": [9.69, 7.62, 5.15], "Zn98": [2.28, 4.02, 4.02], "Zn99": [2.28, 3.57, 6.81], "Zn101": [0.72, 10.13, 6.29], "Zn102": [4.27, 2.13, 2.04], "Zn103": [8.12, 5.75, 9.08], "Zn104": [1.95, 7.46, 3.06]}}, {"charge": "−3", "unpaired_electrons": 0, "lowest_of_the_charges_tried_at_fermi_levels": "above 1.65 eV", "formation_energy_in_r2scan_ev": 9.62, "correction_included_in_hse06_ev": 1.49, "unpaired_electrons_tried_in_either_method": [0], "starts": {"HSE06": 2, "r²SCAN": 12}, "largest_force_ev_per_angstrom": 0.012, "relaxed_positions_of_atoms_that_moved_over_0.15_angstrom": {"Ga1": [5.63, 4.17, 3.86], "Ga2": [10.98, 1.64, 2.41], "Ga3": [3.49, 4.42, 9.05], "Ga6": [9.29, 3.38, 10.84], "Ga8": [3.74, 7.25, 9.45], "Ga9": [5.5, 5.26, 7.21], "Ga10": [4.73, 7.93, 2.0], "Ga11": [4.69, 6.98, 5.01], "Ga14": [0.04, 2.24, 5.1], "In15": [0.77, 5.56, 9.99], "In16": [9.19, 0.08, 10.75], "In17": [3.89, 9.58, 7.1], "In19": [1.9, 6.71, 6.65], "In22": [-0.3, 2.08, 8.18], "In27": [2.62, 10.86, 1.88], "In28": [6.24, 1.31, 10.84], "O31": [2.24, 2.33, 8.41], "O32": [6.06, 2.94, 1.26], "O33": [9.92, 5.87, 4.17], "O34": [5.81, 9.2, 1.25], "O35": [7.17, 10.69, 9.91], "O36": [4.79, 5.76, 9.01], "O38": [7.44, 0.48, 1.47], "O39": [4.91, 8.62, 9.74], "O40": [2.91, 7.38, 4.92], "O41": [2.43, 6.64, 10.61], "O42": [8.7, 1.97, 9.59], "O43": [3.08, 3.87, 10.71], "O44": [-0.21, 0.81, 6.46], "O46": [8.54, 8.49, 2.76], "O47": [10.91, 3.55, 9.92], "O49": [2.94, 7.94, 7.92], "O50": [9.94, 6.58, 9.56], "O52": [2.54, 10.22, 5.69], "O54": [4.73, 6.26, 1.22], "O55": [9.27, 9.08, 10.51], "O56": [1.65, 4.93, 5.56], "O57": [1.68, 1.73, 1.27], "O59": [10.1, 0.11, 1.64], "O60": [3.91, 0.71, 3.31], "O61": [1.83, 5.55, 2.63], "O62": [0.29, 7.99, 2.15], "O63": [1.94, 2.23, 5.27], "O64": [2.22, 9.96, 10.91], "O65": [9.4, 2.7, 1.62], "O66": [4.01, 3.81, 3.03], "O67": [5.88, 9.78, 6.92], "O68": [3.18, 8.8, 2.34], "O70": [6.53, 2.64, 4.24], "O71": [5.39, 7.16, 6.73], "O73": [10.33, 3.39, 6.63], "O74": [10.67, 7.0, 6.77], "O75": [5.62, 7.8, 3.65], "O76": [4.23, 3.71, 7.48], "O77": [1.14, 11.26, 3.37], "O82": [7.49, 6.92, 0.55], "O83": [0.22, 0.68, 9.63], "O84": [5.06, 5.16, 5.29], "O87": [1.96, 5.21, 8.25], "O88": [5.61, 1.76, 8.88], "O89": [0.42, 3.31, 3.39], "Zn90": [7.0, 10.94, 8.03], "Zn91": [4.11, 10.22, 10.37], "Zn92": [3.04, 5.3, 1.13], "Zn93": [7.5, 6.89, 3.68], "Zn94": [10.46, 5.14, 5.9], "Zn95": [1.75, 2.4, 10.41], "Zn97": [9.71, 7.65, 5.14], "Zn98": [2.33, 4.04, 3.95], "Zn99": [2.23, 3.57, 6.8], "Zn101": [0.74, 10.16, 6.27], "Zn102": [4.26, 2.18, 2.01], "Zn103": [8.1, 5.76, 9.04], "Zn104": [1.97, 7.48, 3.04]}}]}